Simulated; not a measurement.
{"formula": "BaMoFeP2", "space_group": "I-4m2", "property": "band gap", "method": {"name": "HSE06, without phonons or spin–orbit coupling", "program": "dft", "known_error": "In our tests HSE06 closed several narrow gaps, of up to 0.3 eV, and an optical one of 0.75 eV. A zero can also be false where the real crystal has a lower symmetry."}, "notes": ["The run keeps the crystal's symmetry, so it could miss a gap that needs orbitals or charges to order.", "The remaining notes are on the crystal's structure and ground state.", "r²SCAN puts the magnetic metals Cr, Fe and Co too low in energy beside many of their compounds, so one that has been made can seem unstable, most of all where that element is among its competing phases.", "r²SCAN can give a metal moments that are too large, or that the real one lacks, and can choose the wrong order."], "caution": "The crystal's structure or ground state is in some doubt; see the notes after the results.", "structure": {"cell": {"a": 3.888, "c": 13.28}, "sites": [["Ba", "2a", 0, 0, 0], ["Mo", "2c", 0, 0.5, 0.25], ["Fe", "2d", 0, 0.5, 0.75], ["P", "4e", 0, 0, 0.3537]], "relaxed_in": "r²SCAN", "starting_structure": "a calculated one from the Alexandria database"}, "values": {"band_gap_eV": 0.0}, "ground_state": {"method": "r²SCAN", "program": "dft", "energy_above_hull_meV_per_atom": 7, "band_gap_eV": 0.0, "magnetic_order": "ferromagnetic", "kind_of_order_is_decided_in_this_method": false}, "notes_on_the_results": {"notes": ["Neither spin has a gap at the Fermi level in HSE06.", "The remaining notes are on the crystal's structure and ground state.", "The magnetic order is undecided, since the lowest states are too close to rank with confidence."]}, "run_times": {"this_property": ["HSE06 single point with band energies (5 atoms, 147 k-points, bands at 8 k-points, spin-polarised): 31 s on 16 vCPUs (Intel Xeon).", "HSE06 single point (5 atoms, 147 k-points, spin-polarised): 15 s on 16 vCPUs (AMD EPYC).", "Together these used 12 vCPU-minutes."]}}